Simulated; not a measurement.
{"material": "amorphous Ta₇₇La₁₂Al₁₁ oxide", "nominal_atomic_percent": {"Al": 3.36, "La": 3.67, "O": 69.42, "Ta": 23.55}, "how_its_cells_were_made": "The learned potential PET-MAD-S 1.6 cooled 6 melts of about 99 atoms (starting temperature 3900 to 4500 K) at 85 to 98 K/ps, with its pressure corrected to DFT's, to 45% of their starting temperature, and then to 300 K in a few ps. VASP, in r²SCAN+rVV10 without spin, then relaxed each glass's atoms and volume at 0 K. Springs kept the hot anions from pairing. So fast a quench leaves more disorder than a real glass has, and the composition may really crystallise or unmix.", "cell": "Number 2 of 6. One cell's values scatter about the glass's.", "atoms_in_the_cell": {"Al": 4, "La": 3, "O": 68, "Ta": 23}, "structure": {"method": "A learned potential's quench, last relaxed in r²SCAN+rVV10 by our DFT code.", "cubic_cell_side_angstrom": 11.212, "positions_angstrom": {"Al": [[4.58, 4.24, 3.57], [0.34, 9.47, 3.2], [2.03, 10.43, 1.31], [5.11, 9.05, 2.35]], "La": [[0.09, 1.94, 1.81], [8.33, 8.48, 9.45], [7.71, 1.71, 10.19]], "O": [[9.05, 1.66, 0.91], [2.34, 6.18, 4.8], [4.53, 2.73, 2.76], [5.16, 10.55, 3.28], [4.22, 7.19, 8.87], [10.92, 3.8, 3.57], [7.39, 10.0, 4.68], [3.83, 5.92, 10.97], [1.53, 4.98, 10.46], [7.04, 10.53, 10.01], [8.67, 6.57, 7.62], [8.17, 3.67, 2.43], [6.57, 5.84, 8.96], [8.74, 0.61, 6.13], [0.9, 1.72, 4.75], [4.13, 1.17, 4.84], [1.52, 10.32, 10.86], [2.85, 8.43, 6.66], [6.96, 1.47, 4.13], [0.03, 2.44, 10.57], [4.11, 7.92, 3.19], [7.6, 6.4, 5.3], [3.88, 4.6, 8.01], [4.83, 6.6, 6.4], [6.13, 4.99, 3.56], [1.77, 6.06, 7.63], [9.98, 9.95, 10.15], [0.72, 9.98, 7.98], [4.83, 0.68, 10.75], [6.73, 8.37, 2.29], [3.52, 1.97, 7.42], [10.66, 5.47, 5.85], [4.39, 9.53, 0.83], [6.38, 1.88, 1.14], [8.42, 2.59, 8.15], [3.75, 3.38, 0.18], [6.52, 8.1, 7.55], [7.85, 10.93, 2.1], [1.54, 6.34, 1.71], [11.07, 10.3, 5.01], [8.47, 3.74, 5.16], [10.78, 4.8, 8.53], [8.71, 6.18, 2.63], [1.75, 7.8, 9.97], [1.79, 8.85, 2.08], [3.61, 5.37, 2.6], [2.12, 11.09, 6.16], [6.63, 5.42, 0.53], [9.57, 1.25, 3.53], [1.89, 3.69, 6.01], [0.62, 10.98, 2.34], [1.37, 8.49, 4.36], [10.29, 2.47, 6.27], [5.75, 2.82, 9.31], [6.5, 4.28, 6.88], [4.22, 4.1, 5.3], [5.13, 10.03, 6.18], [6.12, 8.14, 10.61], [11.15, 7.97, 6.54], [8.8, 4.05, 10.53], [10.65, 7.65, 9.06], [4.38, 9.78, 8.8], [2.92, 0.74, 1.47], [1.78, 3.43, 1.89], [10.54, 4.9, 0.85], [8.81, 6.95, 11.11], [6.17, 1.68, 6.64], [9.89, 8.92, 2.98]], "Ta": [[8.64, 5.42, 0.83], [8.08, 9.4, 3.06], [5.81, 0.06, 4.83], [10.35, 0.82, 5.11], [5.08, 3.1, 7.7], [4.33, 1.91, 1.09], [2.54, 4.81, 1.06], [1.23, 9.28, 6.21], [4.66, 8.6, 7.33], [2.65, 1.6, 5.8], [7.89, 5.07, 3.9], [10.76, 4.14, 10.32], [5.65, 6.36, 10.46], [6.78, 6.2, 6.98], [2.57, 6.31, 9.37], [7.98, 2.37, 6.44], [7.83, 1.76, 2.34], [0.07, 3.81, 5.3], [5.25, 10.13, 10.43], [2.42, 7.24, 3.13], [0.44, 9.34, 9.7], [3.17, 5.37, 6.26], [10.53, 6.44, 7.55]]}}, "density": {"method": "The volume that VASP's r²SCAN+rVV10 gave after the learned potential's quench.", "known_error": "It was 4% from the measured density (root mean square) in 45 oxide glasses and dense films.", "g_per_cm3": 6.8}, "thermal_conductivity": {"method": "Calculated by the harmonic theory of Allen and Feldman, in r²SCAN+rVV10 without spin, by our plane-wave PAW DFT code. That relaxed the cell's atoms again at its volume, to 0.003 eV/Å, and found its force constants by perturbation theory, at 500 eV and Γ. They were interpolated to 4×4×4 wavevectors, with the long-ranged forces of the Born charges. A mode's diffusivity sums its couplings to the others by the heat flux, and we gave that sum's delta function a Gaussian's standard deviation of 1.1 meV, which is four spacings of the lower half of the modes. The modes have Bose–Einstein statistics, and the structure is frozen at every temperature. Anharmonicity, the long free paths of sound waves, any electrons' heat and a film's interfaces are left out.", "known_error": "It usually reads low, and it failed its check on films. For about 55 bulk oxide glasses at room temperature, it gave a median 0.8 of the measured value, and 0.65 to 1.1 for eight in ten. About a quarter of those were measured as diffusivities, which we multiplied by our own heat capacities. For 19 oxide and nitride films the median was 0.8 too, but that range was 0.5 to 1.6, and it predicted the changes between one laboratory's films no better than assuming none. In–Zn and In–Ga–Zn oxides read 0.45 to 0.75, and no oxide of Hf or Zr could be checked. Other temperatures are nearly unchecked, and the cold values can be much lower still, as Si₃N₄'s was at 100 K.", "cautions": ["Some of these results are doubtful; see the notes after them."], "at_300_k_w_per_m_k": 0.64, "along_x_y_and_z_at_300_k_w_per_m_k": [0.699, 0.617, 0.604], "by_temperature_w_per_m_k": {"100 K": 0.349, "150 K": 0.458, "200 K": 0.537, "250 K": 0.596, "300 K": 0.64, "400 K": 0.7, "500 K": 0.735, "600 K": 0.757}, "notes_on_the_results": {"cautions": ["In this cell, some interpolated modes away from Γ are imaginary, and are left out."]}}, "dielectric_response": {"method": "Perturbation theory in r²SCAN+rVV10 by our DFT code, on a shifted 2×2×2 mesh, with the ions' part from the harmonic modes at Γ. One soft mode can dominate that part in a cell.", "known_error": "These weren't themselves checked against measurements. In 356 oxide cells both constants were a median 2% above those of a method in VASP, whose static constant erred by about 25% against measured oxides. That one was 1.6 to 1.8 times too high for five of nine films with much La or Zr, and only 0.4 to 0.6 of the four highest measured constants, those of Nb₂O₅, SrTa₂O₆, LaLuO₃ and a bismuth borate.", "electronic_dielectric_constant": 3.86, "static_dielectric_constant": 20.0, "mean_born_charges_e": {"Al": 3.21, "La": 4.48, "O": -2.31, "Ta": 5.69}}, "run_times": ["r²SCAN+rVV10 relaxation, perturbation theory with a field and Allen–Feldman sums in our DFT code (98 atoms): 556 s on 16 vCPUs (AMD EPYC)."]}